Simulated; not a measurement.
{"material": "amorphous Ge₅₀Sb₁₄Si₆S₃₀", "nominal_atomic_percent": {"Ge": 50.0, "S": 30.0, "Sb": 14.0, "Si": 6.0}, "how_its_cells_were_made": "A learned potential (a NEP) cooled 6 melts of about 100 atoms (starting temperature 1200 K) at 0.7 K/ps, under 0.3 GPa, and another, PET-MAD, annealed them. VASP, in r²SCAN+rVV10 without spin, then relaxed each glass's atoms and volume at 0 K. The melts were cooled under a load, which was chosen to bring six trial glasses near their measured densities. So fast a quench leaves more disorder than a real glass has, and the composition may really crystallise or unmix.", "cell": "Number 4 of 6. One cell's values scatter about the glass's.", "atoms_in_the_cell": {"Ge": 50, "S": 30, "Sb": 14, "Si": 6}, "structure": {"method": "A learned potential's quench, last relaxed in r²SCAN+rVV10 by our DFT code.", "cubic_cell_side_angstrom": 13.514, "positions_angstrom": {"Ge": [[10.57, 1.99, 2.42], [5.17, 1.46, 2.27], [0.38, 5.07, 5.42], [7.55, 3.96, 4.76], [7.32, 10.16, 7.59], [11.19, 11.79, 10.52], [5.56, 11.13, 9.33], [7.66, 12.63, 12.27], [6.05, 12.65, 2.07], [12.26, 7.29, 0.81], [13.41, 12.82, 10.31], [8.1, 0.14, 1.01], [4.68, 5.25, 2.92], [7.3, 6.46, 5.54], [1.1, 3.6, 11.8], [12.14, 9.22, 2.48], [2.16, 9.55, 7.87], [13.26, 3.74, 8.07], [3.66, 0.21, 11.89], [3.12, 8.92, 11.59], [9.61, 11.72, 4.16], [1.22, 13.39, 12.33], [7.6, 0.47, 6.19], [9.91, 9.29, 3.55], [5.32, 11.89, 11.74], [11.57, 8.39, 12.26], [0.64, 12.09, 0.8], [4.55, 1.97, 13.39], [6.31, 10.36, 5.34], [13.44, 1.9, 12.99], [10.26, 12.99, 2.15], [9.84, 3.07, 4.57], [4.04, 1.77, 5.85], [6.51, 3.51, 2.57], [1.79, 3.57, 9.5], [1.65, 7.04, 8.72], [10.75, 10.63, 12.58], [3.05, 3.91, 13.2], [0.5, 11.43, 8.35], [9.05, 13.01, 10.15], [11.84, 11.33, 1.11], [12.95, 5.38, 11.55], [1.14, 8.98, 2.33], [7.2, 12.42, 4.27], [2.96, 8.45, 3.83], [8.56, 12.29, 7.83], [13.05, 12.66, 6.43], [6.44, 5.09, 11.77], [10.53, 12.64, 6.27], [3.62, 5.26, 9.22]], "S": [[2.26, 10.75, 1.51], [12.57, 1.04, 8.98], [3.46, 2.1, 3.58], [6.49, 2.49, 6.28], [7.72, 9.23, 10.89], [7.72, 6.44, 13.14], [10.54, 8.13, 5.59], [9.76, 1.38, 6.22], [1.11, 10.27, 11.52], [2.33, 6.8, 5.28], [3.99, 9.43, 9.29], [11.3, 1.47, 12.28], [12.84, 6.51, 3.85], [9.46, 5.76, 3.04], [5.38, 2.65, 9.69], [13.34, 6.19, 7.59], [9.2, 1.75, 9.7], [3.35, 12.49, 4.5], [11.64, 4.15, 9.83], [2.29, 1.51, 8.65], [0.03, 11.29, 4.63], [10.98, 4.57, 5.9], [3.24, 3.92, 6.43], [5.34, 6.61, 6.65], [4.73, 12.93, 8.2], [7.41, 5.91, 9.84], [10.38, 7.04, 10.88], [4.74, 10.05, 12.81], [0.99, 0.33, 2.23], [0.55, 0.94, 5.5]], "Sb": [[11.22, 4.95, 0.11], [3.63, 10.33, 5.59], [8.21, 10.15, 13.15], [12.81, 3.24, 1.75], [6.73, 2.39, 11.85], [8.51, 2.87, 0.87], [8.8, 7.71, 7.45], [3.99, 6.0, 11.87], [11.71, 10.04, 8.54], [13.36, 8.51, 10.37], [2.19, 4.73, 2.05], [4.82, 7.77, 2.06], [1.39, 7.07, 0.44], [7.15, 8.4, 3.65]], "Si": [[8.31, 7.22, 11.24], [10.86, 6.19, 4.49], [1.26, 12.96, 4.14], [4.09, 5.51, 5.32], [4.07, 0.97, 9.63], [11.22, 2.07, 10.25]]}}, "density": {"method": "The volume that VASP's r²SCAN+rVV10 gave after the learned potential's quench.", "known_error": "It was about 4% under the measured density in 32 chalcogenide glasses and films.", "g_per_cm3": 4.35}, "thermal_conductivity": {"method": "Calculated by the harmonic theory of Allen and Feldman, in r²SCAN+rVV10 without spin, by our plane-wave PAW DFT code. That relaxed the cell's atoms again at its volume, to 0.003 eV/Å, and found its force constants by perturbation theory, at 300 eV and Γ. They were interpolated to 4×4×4 wavevectors. The long-ranged forces of the Born charges are left out in this cell, where the filled and empty levels at that k-point, which may be a defect's, lie within 0.5 eV, and the levels there are smeared by 0.05 eV. A mode's diffusivity sums its couplings to the others by the heat flux, and we gave that sum's delta function a Gaussian's standard deviation of 0.55 meV, which is four spacings of the lower half of the modes. The modes have Bose–Einstein statistics, and the structure is frozen at every temperature. Anharmonicity, the long free paths of sound waves, any electrons' heat and a film's interfaces are left out.", "known_error": "It usually reads low, and it failed its check on changes. For about 35 chalcogenide glasses and films at room temperature, it gave a median of about 0.75 of the measured value, and 0.6 to 1.15 for eight in ten. Most bulk selenides read about 0.7, as did Ge₂Sb₂Te₅, the best-measured film, while one laboratory's films and two Te-rich glasses mostly read high. It followed the changes among bulk Ge–Ga–Se glasses, but among like tellurides it did worse than assuming none. Other temperatures are unchecked, and many such glasses soften or crystallise below 600 K.", "at_300_k_w_per_m_k": 0.23, "along_x_y_and_z_at_300_k_w_per_m_k": [0.249, 0.242, 0.198], "by_temperature_w_per_m_k": {"100 K": 0.196, "150 K": 0.215, "200 K": 0.223, "250 K": 0.227, "300 K": 0.23, "400 K": 0.232, "500 K": 0.233, "600 K": 0.234}}, "run_times": ["r²SCAN+rVV10 relaxation, perturbation theory and Allen–Feldman sums in our DFT code (100 atoms): 606 s on 16 vCPUs (AMD EPYC)."]}